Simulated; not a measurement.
{"formula": "CrRh2Te4", "space_group": "C2/m", "property": "surface energy and work function", "of": {"face": "(0 0 1)", "termination": "Te, with Rh at 1.62 Å beneath it as cut"}, "method": {"name": "r²SCAN on a slab", "program": "dft", "known_error": "In our r²SCAN tests on four faces of Fe and Ni, work functions were 0.25 to 1.0 eV too low, and Fe's mean surface energy matched measurement; other magnets' are untested."}, "notes": ["The slab was started in the crystal's magnetic order, and no other was tried at the face.", "The surface stress is rough: in our test on one face of a metal, it went from 0.8 to 1.9 N/m with the mesh and the thickness.", "The moments are sizes, for each element's outermost atoms, however deep those lie. Each is within a sphere whose radius is about 0.4 of its atom's shortest bond, so a change in that bond at the face changes the value by that alone.", "The cut isn't flat, but goes round some atoms.", "The cut breaks 7.4 Cr–Te (2.83 Å) and 7.4 Rh–Te (2.66 Å) bonds per nm², for the two new faces together.", "The slab is bare and stoichiometric. A learned potential (PET-OMat) chose its cut and starting positions, from which r²SCAN relaxed it. A reconstruction may have been missed, and no other thickness was tried.", "The values leave out spin–orbit coupling.", "The remaining notes are on the crystal's structure and ground state.", "A non-collinear magnetic order, of which none was calculated, may be lower.", "r²SCAN can give a metal moments that are too large, or that the real one lacks, and can choose the wrong order."], "values": {"surface_energy_J_per_m2": 0.83, "work_function_eV": 5.03, "tensile_surface_stress_averaged_over_directions_N_per_m": 1.1, "outer_atoms_move_out_from_slab_middle_A": {"Te": -0.18}, "moment_within_spheres_of_topmost_atoms_μB": {"Cr": 3.53}, "their_moment_within_spheres_in_the_crystal_μB": {"Cr": 3.55}}, "structure": {"cell": {"a": 13.431, "b": 4.037, "c": 7.032, "beta": 120.96}, "sites": [["Cr", "2a", 0, 0, 0], ["Rh", "4i", 0.2529, 0, 0.2632], ["Te", "4i", 0.1334, 0, 0.4688], ["Te", "4i", 0.3666, 0, 0.0343]], "relaxed_in": "r²SCAN", "starting_structure": "a calculated one from the Materials Project", "slab": {"atoms": 28, "thickness_A": 12.1, "surface_cell": {"a": 4.04, "b": 13.43, "gamma": 90.0}}}, "ground_state": {"method": "r²SCAN", "program": "dft", "energy_above_hull_meV_per_atom": 12, "magnetic_order": "antiferromagnetic"}, "notes_on_the_results": {"notes": ["Another cut of this face gives 0.77 J/m², as the mean of its two sides."]}, "run_times": {"this_property": ["The learned potential PET-OMat, first guess at the structure, which DFT may not use (14 atoms): 7 s on 4 vCPUs (Intel Xeon).", "The learned potential PET-OMat, screening and relaxations of candidate slabs, 3 runs (at most 96 atoms): from 36 s (1 face) to 4.2 min (16 faces) on 16 vCPUs, summing to 5.5 min.", "r²SCAN relaxation in a fixed cell, 5 runs (spin-polarised, cell with vacuum): from 48 s (28 atoms, 27 k-points, 5 steps) to 2.6 min (14 atoms, 81 k-points, 5 steps) on 16 vCPUs, summing to 7.6 min.", "r²SCAN single point, 9 runs (spin-polarised): from 60 s (28 atoms, 70 k-points, cell with vacuum) to 2.6 min (28 atoms, 336 k-points) on 16 vCPUs (AMD EPYC), summing to 17 min.", "Together these used 7.9 vCPU-hours.", "These runs were for 5 cuts of its faces together."]}}